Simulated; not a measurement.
{"formula": "MnB2", "space_group": "P6/mmm", "property": "the elastic constants, and the bulk, shear and Young's moduli, in HSE06", "method": {"name": "small strains in HSE06, starting from the crystal as relaxed in HSE06", "program": "dft", "run_in": "HSE06", "by_quantity": ["bulk modulus: HSE06, Hill's mean"], "in_general": "The crystal is relaxed in HSE06, with D3 dispersion if its ground state is in HSE06+D3 or has layers, chains or molecules, and strained slightly along each independent direction, in its magnetic order. Each cell's atoms are relaxed on a coarse k-mesh, and r²SCAN's change of stress on a fine one corrects for that, except in magnetic, correlated or nearly gapless insulators. The moduli are Hill's means at 0 K. The DFT code relaxes the crystal and each strained cell's atoms, and gives the stresses. Our own scripts combine them and fit the constants."}, "caution": "Some of these results are doubtful; see the notes after them.", "values": {"bulk_modulus_in_HSE06_in_GPa": 173, "shear_modulus_in_HSE06_in_GPa": 159, "Young's_modulus_in_HSE06_in_GPa": 365}, "structure": {"cell": {"a": 3.03, "c": 3.126}, "sites": [["Mn", "1a", 0, 0, 0], ["B", "2d", "1/3", "2/3", 0.5]], "relaxed_in": "HSE06", "starting_structure": "a measured one from the Crystallography Open Database"}, "notes_on_the_results": {"notes": ["The DFT code strained the relaxed crystal in HSE06. Its largest moment is 3.53 μB. Its stresses are corrected for a coarse k-mesh by runs of r²SCAN. r²SCAN has next to no gap there, so that correction is rough. HSE06 is poor for d metals. In a magnetic alloy or element, HSE06 has several states of the d orbitals, and one of lower symmetry may lie below this one. In our tests in HSE06 one did in four of eight such metals, by 0.04 to 0.21 eV per atom.", "Elastic constants in GPa (atoms relaxed under strains of about 2%, x along a and y in the plane of a and b): C₁₁ = 519, C₁₂ = 100, C₁₃ = 27.0, C₃₃ = 291, C₄₄ = 115.", "A polycrystal, by Hill's mean: bulk modulus 173 GPa, shear modulus 159 GPa, Young's modulus 365 GPa, Poisson's ratio 0.15.", "With 405 k-points on the coarse mesh in place of 256, the bulk and shear moduli are 167 and 154 GPa, and single strains' stiffnesses move by up to 11%.", "Held at the hybrid's lattice and not its own, and with its atoms relaxed, r²SCAN gives a bulk modulus of 158 GPa and a shear modulus of 141 GPa."], "on_the_method": {"caveats": ["The DFT code strained the relaxed crystal in HSE06. Its largest moment is 3.53 μB. Its stresses are corrected for a coarse k-mesh by runs of r²SCAN.", "With 405 k-points on the coarse mesh in place of 256, the bulk and shear moduli are 167 and 154 GPa, and single strains' stiffnesses move by up to 11%.", "r²SCAN has next to no gap there, so that correction is rough. HSE06 is poor for d metals. In a magnetic alloy or element, HSE06 has several states of the d orbitals, and one of lower symmetry may lie below this one. In our tests in HSE06 one did in four of eight such metals, by 0.04 to 0.21 eV per atom."]}}, "run_times": {"this_calculation": ["r²SCAN relaxation in a fixed cell for the elastic constants, 5 runs (6 atoms, 5,324 k-points, spin-polarised): from 13 s (1 step) to 61 s (3 steps) on 16 vCPUs, summing to 2.6 min.", "HSE06 relaxation in a fixed cell for the elastic constants, 5 runs (6 atoms, 256 k-points, spin-polarised): from 17 s (1 step) to 3.3 min (3 steps) on 16 vCPUs, summing to 6.1 min.", "r²SCAN single point for the elastic constants, 9 runs (6 atoms, spin-polarised): from 2 s (256 k-points) to 6 s (405 k-points) on 4 vCPUs (AMD EPYC), summing to 32 s.", "r²SCAN single point for the elastic constants, 5 runs (6 atoms, 5,324 k-points, spin-polarised): 6 to 52 s each on 16 vCPUs, summing to 91 s.", "HSE06 single point for the elastic constants, 4 runs (6 atoms, 405 k-points, spin-polarised): 27 s to 2.1 min each on 16 vCPUs (AMD EPYC), summing to 5.0 min.", "Together these used 4.1 vCPU-hours."]}}